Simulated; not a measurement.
{"fragment": "SiH3SiH2SiH2", "formula": "Si3H7", "covered_by": "PF3*, 5 in the cell, or 3.7 a nm²", "face": "Mo₃Si(110)", "about": "Part of a network of reactions for the thermal atomic layer deposition of Mo3Si on itself. The slab was cut from the crystal at rev-vdW-DF2's lattice (a = 4.891 Å), and is 6.7 Å thick, with its lowest 44% of atoms held and Si outermost. In rev-vdW-DF2 it had the lowest surface energy of 15 endings of 5 low-index faces that aren't polar, each in its smallest cell, at chemical potentials midway between those of the film's equilibria with its two neighbouring solids. In rev-vdW-DF2's tests of this slab with Cl, CO and an adatom, a finer k-mesh than the energies' moved an energy of adsorption by up to 0.008 eV (0.5%), a wider cell (where the site was the same) by 0.005 eV (0.3%), and more held layers by 0.05 eV (3.1%), where the percentages are of those energies' mean size.", "method": "Plane-wave PAW DFT in our DFT code. rev-vdW-DF2 made the structures and vibrations, from starts that learned potentials proposed, and r²SCAN+rVV10, optB88-vdW and RPBE are single points on those structures. optB88-vdW is close kin to rev-vdW-DF2, so their agreement shows little. RPBE has no dispersion, so it binds large fragments too weakly, to the slab and to each other. A star marks what is adsorbed. Energies are electronic, with no zero-point energy unless they say so. PET-MAD ran with D3 dispersion. The slab is Mo48Si24, with its lowest 32 atoms held, in a cell of 1.35 nm² by 25 Å, with a dipole correction. Its k-mesh is 2×2 shifted for structures and 3×3 shifted for energies, which are extrapolated from a Gaussian smearing of 0.2 eV. Each energy had a search for lower electronic states. rev-vdW-DF2's also tested for a magnet, and the other methods have spin only where it found one. In a bond or a structure the slab's atoms are marked (s) and the layer's (l), and z is from the slab's highest atom under the layer alone. Atoms count as bonded within 1.22 times the sum of their covalent radii plus 0.1 Å, and hollows of different stacking aren't told apart. Wavenumbers are with the slab held still, so by the reduced mass the stretch of a bond to one of its atoms is too low, by up to about half where that atom is much the lighter. The layer is held still too, so the stretch of a heavy atom's bond to one of its light atoms can be several times too low. The layer's copies are spectators, and whatever the equation names is added to them. Every structure has that same count, which stay whole on the slab but are arranged anew, and its energy is taken against the layer alone, as its own search arranged it, which needn't be the lowest way. What is added can squeeze the spectators into the rest of a small cell, which can cost more than on a wide face at this coverage. Only a metal atom that is added, bare or in a complex, may bond to spectators, and not if one of its ligands is their like. Any other bond to one counts as another species, and so as another step. Whether such a layer would form, or last at a process's temperature, isn't tested here.", "the_layer_alone_in_rev-vdW-DF2": {"copies_by_their_bonds": {"P to 1 Mo": 5}}, "known_errors": ["Against 9 binding energies of H, O and small molecules on Ru, Rh and Ir, derived from measurements, the mean absolute error was 0.33 eV (29% of the mean size) in rev-vdW-DF2, 0.49 (43%) in r²SCAN+rVV10, 0.33 (29%) in optB88-vdW and 0.29 (25%) in RPBE. In rev-vdW-DF2, all of them were too strong. RPBE's error is mostly that of NH₃ and two alkanes, which it binds too weakly or not at all. In rev-vdW-DF2, 7 differences between them of over 0.2 eV (0.61 on average) were 25% off, and 100% had the right sign. So rev-vdW-DF2 missed our pass mark (0.2 eV and 25%, with differences under 50% off and 85% right in sign). Trends between faces are barely tested. No measured case had a halogen, a precursor or a large ligand, or was on Mo or a compound.", "That check is of clean faces. Among spectators only two values were checked, water's binding among O on Ru and CO's barrier to burning among O on Rh (with 0.44 of a layer, against the measured 0.5), and the mean absolute error was 0.18 eV (20% of the mean size) in rev-vdW-DF2, 0.33 (37%) in r²SCAN+rVV10, 0.18 (21%) in optB88-vdW and 0.27 (30%) in RPBE. These are too few for a pass.", "A lower arrangement may exist. A fragment that is no step's reactant has seldom had such a start.", "Of 161 random states and tops on covered faces, a search twice as long from another seed found one lower by over 0.1 eV for 29 (18%), by 1.12 eV at most, and only a higher one for 25. It found one for 1 of the 2 that had none.", "In 14 random cases with no spin in the narrower cells, VASP's r²SCAN+rVV10 gave the saddles' heights over their two ends within 0.008 eV of this program's on average (1.0% of their mean size), and 0.04 eV at worst."], "search": "The learned potential PET-MAD relaxed 64 starts, and then 32 changes to the lowest. Some were set aside, as a spectator rose out of contact with the slab (18 starts); a spectator broke up (6 starts); it broke up (2 starts); it bonded to a spectator (2 starts). Another learned potential relaxed the lowest again. DFT relaxed 2 of the proposed structures.", "reaction": "3 SiH4(g) → SiH3SiH2SiH2* + 2.5 H2(g)", "its_energy_eV": {"covered": {"rev-vdW-DF2": -1.33, "r²SCAN+rVV10": -1.43, "optB88-vdW": -1.08, "RPBE": 0.48, "range": "1.91 eV, 177% of their mean size (0.35 eV without RPBE)", "signs": "differ, but only by RPBE's"}, "clean": {"rev-vdW-DF2": -1.97, "r²SCAN+rVV10": -2.07, "optB88-vdW": -1.69, "RPBE": -0.87}}, "rise_from_the_clean_face_eV": {"rev-vdW-DF2": 0.64, "r²SCAN+rVV10": 0.65, "optB88-vdW": 0.61, "RPBE": 1.35, "range": "0.74 eV, 91% of their mean size (0.04 eV without RPBE)", "signs": "agree"}, "in_rev-vdW-DF2": {"bonded": "Si to 3 Mo and 2 Si; H to 1 Mo (×2); Si to 1 Mo and 1 Si", "bonded_on_the_clean_face": "Si to 2 Mo and 1 Si; H to 1 Mo (×2); Si to 2 Mo and 2 Si", "bonds_to_the_slab_Å": {"Si1–Mo(s)": [2.56, 2.75, 3.05], "Si1–Si(s)": [2.58, 2.9], "H3–Mo(s)": [1.82], "Si4–Si(s)": [2.52], "Si4–Mo(s)": [2.69], "H6–Mo(s)": [1.76]}, "own_bonds_Å": {"Si1–H2": 1.51, "Si1–H3": 1.74, "Si1–Si4": 2.46, "Si4–H5": 1.5, "Si4–H6": 1.84, "Si4–Si7": 2.37, "Si7–H8": 1.49, "Si7–H9": 1.5, "Si7–H10": 1.5}, "bader_charge_e": -0.26, "bader_charges_e": {"Si1": 0.86, "Si4": 0.85, "Si7": 2.01}, "work_function_eV": {"the_layer_alone": 5.36, "with_it": 5.21}, "wavenumbers_cm-1": "85 97 114 155 187 197 201 244 324 420 455 478 521 537 569 671 700 704 812 837 892 910 957 1526 1676 2060 2114 2127 2150 2165", "to_the_nearest_spectators_Å": ["H3–F(l) 2.46", "H6–F(l) 2.53", "Si4–F(l) 3.52"], "structure_Å": "Si1 0.00 0.00 1.07; H2 0.95 -0.56 2.10; H3 -1.18 -1.27 1.27; Si4 -0.59 2.28 1.75; H5 0.34 2.56 2.90; H6 -0.52 4.07 1.32; Si7 -2.64 2.38 2.95; H8 -2.77 1.11 3.73; H9 -2.45 3.52 3.90; H10 -3.86 2.61 2.12; Mo(s) -0.95 1.20 -1.57; Mo(s) 1.09 -0.21 -1.45; Mo(s) -1.32 -1.50 -0.53; Si(s) 1.22 2.02 0.02; Si(s) 1.02 -2.48 -0.03; Mo(s) -0.55 3.85 -0.43; F(l) -3.06 -1.63 2.81; F(l) -0.87 5.99 2.93; F(l) 1.65 4.74 2.89"}, "run_times": ["a search for a fragment's layers with the learned potential PET-MAD (120 atoms): 2,661 s on 16 vCPUs (AMD EPYC).", "anneals by molecular dynamics, and relaxations with a learned potential, and not DFT (92 atoms): 115 s on one shared H100.", "relaxations with a learned potential, and not DFT, 2 runs (92 to 102 atoms): 2 s each on one shared H100.", "rev-vdW-DF2 relaxation of a slab in our DFT code, 7 runs (92 to 102 atoms): 96 to 126 s each on 16 vCPUs (AMD EPYC, Intel Xeon).", "rev-vdW-DF2 single point on a slab in our DFT code, with a search for lower electronic states, 4 runs (92 to 102 atoms): 53 to 733 s each on 16 vCPUs (AMD EPYC, Intel Xeon).", "a search for a fragment's poses with the learned potential PET-MAD (82 atoms): 605 s on 16 vCPUs (AMD EPYC).", "a search for a fragment's poses among spectators with the learned potential PET-MAD (102 atoms): 620 s on 16 vCPUs (Intel Xeon).", "r²SCAN+rVV10 single point on a slab in our DFT code, with a search for lower electronic states, 2 runs (92 to 102 atoms): 255 to 309 s each on 16 vCPUs (AMD EPYC, Intel Xeon).", "optB88-vdW single point on a slab in our DFT code, with a search for lower electronic states, 2 runs (92 to 102 atoms): 105 to 302 s each on 16 vCPUs (Intel Xeon).", "RPBE single point on a slab in our DFT code, with a search for lower electronic states, 2 runs (92 to 102 atoms): 48 to 54 s each on 16 vCPUs (AMD EPYC).", "rev-vdW-DF2 force constants of an adsorbate by finite differences in our DFT code, 2 runs (102 atoms): 830 to 967 s each on 16 vCPUs (Intel Xeon)."]}